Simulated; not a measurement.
{"formula": "Li2LaNpO2Se2", "space_group": "P4mm", "property": "Mössbauer parameters", "of": {"nucleus": "237Np"}, "method": {"name": "r²SCAN", "program": "dft", "known_error": "In our tests its isomer shifts missed 6 measured ones by 6 mm/s on average, of a range of 92."}, "notes": ["The parameters are for atoms at rest. They are calculated with harder PAW data than usual. Velocities are for the γ ray of 59.54 keV. The coupling is eQVzz, for the ground level's tabulated quadrupole moment Q of +3886 mb (Stone, IAEA, INDC(NDS)-0833, 2021).", "The isomer shift is against NpAl₂, from the density at the nucleus by a straight line that is fitted to the measured shifts of 6 sites. So few sites, of which only one is in a metal, make the known error itself unsure. The one of Np(VI) was missed by 16 mm/s when it was left out of the fit. We haven't compared this nucleus's calculated couplings with measured ones.", "Spin–orbit coupling is left out, which can move the gradients at and beside Np. In our tests it moved some heavy elements' by next to nothing, and Bi's in Bi₂Se₃ by over half.", "The gradients are those of the magnetic state, whose order, uneven filling of the orbitals or slight distortion can give a site a gradient or an asymmetry that the structure's symmetry forbids.", "The remaining notes are on the crystal's structure and ground state.", "A partly filled 5f shell has several states in r²SCAN, and a calculation can end in one that is up to 0.1 eV per atom above the lowest, with another gap and another ranking of the magnetic orders.", "The ground state's moments on neptunium are the spins alone, without the orbital moments that spin–orbit coupling brings. The real moments on neptunium, and their order, may be quite different, or they may vanish.", "r²SCAN puts the filled 5f levels of neptunium too high and the empty ones too low, so the real gap may be much wider than r²SCAN's.", "r²SCAN can choose the wrong magnetic order, or give one to a crystal that really has none."], "caution": "The crystal's structure or ground state is in some doubt; see the notes after the results.", "structure": {"cell": {"a": 4.042, "c": 9.056}, "sites": [["Li", "2c", 0.5, 0, 0], ["La", "1a", 0, 0, 0.3691], ["Np", "1b", 0.5, 0.5, 0.6399], ["O", "2c", 0.5, 0, 0.5078], ["Se", "1a", 0, 0, 0.8309], ["Se", "1b", 0.5, 0.5, 0.1743]], "relaxed_in": "r²SCAN", "starting_structure": "a calculated one from the Open Quantum Materials Database"}, "values": {"sites": {"Np": {"isomer_shift_mm_per_s": 25, "quadrupole_coupling_mm_per_s": null}}}, "ground_state": {"method": "r²SCAN", "program": "dft", "energy_above_hull_meV_per_atom": null, "magnetic_order": "antiferromagnetic"}, "notes_on_the_results": {"notes": ["At Np the calculation gives a quadrupole coupling eQVzz of +56.97 mm/s, from Vzz = +29.1 along c and η = 0.06, with Vzz in 10²¹ V/m².", "No quadrupole coupling is given as a value, since the f shell may be partly filled, and this calculation can't be relied on for which of its orbitals are filled.", "No hyperfine field is given, since at Np it usually comes mostly from the 5f electrons' orbital moment, which needs spin–orbit coupling.", "The remaining notes are on the crystal's structure and ground state.", "An order of the f orbitals shifts atoms by up to 0.02 Å, which is averaged out in the structure that is given.", "The gap can differ in other magnetic orders that lie close in energy.", "The f electrons can settle in several states here, and a plain start needn't reach the lowest. So after a first relaxation and search of the magnetic orders, the DFT code searched for it, on coarse settings and with no symmetry imposed. The r²SCAN structure and order were then found again, starting from that search's orbitals, which have less symmetry than the structure that is given, as the final ones may. A lower state may still exist, as in a larger cell. The crystal isn't compared with competing phases, since their orbitals weren't searched in that way. The ground state wasn't run with spin–orbit coupling."]}, "run_times": {"this_property": ["r²SCAN single point with electric field gradients (16 atoms, 128 k-points, spin-polarised, 800 eV cutoff): 2.3 min on 16 vCPUs (Intel Xeon)."]}}